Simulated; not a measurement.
{"formula": "TaRuRhZn", "space_group": "F-43m", "property": "surface energy and work function", "of": {"face": "(1 1 0)", "termination": "TaRuRhZn, with TaRuRhZn at 2.17 Å beneath it as cut"}, "method": {"name": "r²SCAN on a slab", "program": "dft", "known_error": "In our r²SCAN tests, work functions were 0.2 eV too low on average and up to 0.7 (37 faces of 16 crystals), and five elements' mean surface energies within 21% of measurement; compounds' are untested."}, "notes": ["The surface stress is rough: in our test on one face of a metal, it went from 0.8 to 1.9 N/m with the mesh and the thickness.", "The cut breaks 15.0 Ru–Rh (3.07 Å), 15.0 Ta–Zn (3.07 Å), 7.5 Rh–Zn (2.66 Å), 7.5 Ru–Zn (2.66 Å), 7.5 Ta–Rh (2.66 Å) and 7.5 Ta–Ru (2.66 Å) bonds per nm², for the two new faces together.", "The slab is bare and stoichiometric. A learned potential (PET-OMat) chose its cut and starting positions, from which r²SCAN relaxed it. A reconstruction may have been missed, and no other thickness was tried.", "The values leave out spin–orbit coupling."], "structure": {"cell": {"a": 6.139}, "sites": [["Ta", "4a", 0, 0, 0], ["Ru", "4c", 0.25, 0.25, 0.25], ["Rh", "4d", 0.75, 0.75, 0.75], ["Zn", "4b", 0.5, 0.5, 0.5]], "relaxed_in": "r²SCAN", "starting_structure": "a calculated one from the Alexandria database", "slab": {"atoms": 28, "thickness_A": 15.2, "surface_cell": {"a": 4.34, "b": 6.14, "gamma": 90.0}}}, "values": {"surface_energy_J_per_m2": 2.6, "work_function_eV": 4.65, "tensile_surface_stress_averaged_over_directions_N_per_m": 3.5, "outer_atoms_move_out_from_slab_middle_A": {"Ta": -0.11, "Ru": -0.08, "Rh": -0.08, "Zn": 0.24}}, "ground_state": {"method": "r²SCAN", "program": "dft", "energy_above_hull_meV_per_atom": 0, "magnetic_order": "none"}, "run_times": {"this_property": ["The learned potential PET-OMat, first guess at the structure, which DFT may not use (4 atoms): 8 s on 4 vCPUs (AMD EPYC).", "The learned potential PET-OMat, screening and relaxations of candidate slabs, 3 runs (at most 112 atoms): from 26 s (1 face) to 70 s (8 faces) on 16 vCPUs (AMD EPYC), summing to 2.0 min.", "r²SCAN relaxation in a fixed cell, 6 runs (cell with vacuum): from 13 s (16 atoms, 81 k-points, 5 steps) to 78 s (40 atoms, 36 k-points, 5 steps) on 16 vCPUs, summing to 4.2 min.", "r²SCAN single point, 4 runs (cell with vacuum): from 37 s (20 atoms, 169 k-points) to 67 s (40 atoms, 81 k-points) on 16 vCPUs (AMD EPYC), summing to 3.6 min.", "r²SCAN single point, 6 runs: from 39 s (16 atoms, 169 k-points, cell with vacuum) to 82 s (4 atoms, 3,510 k-points) on 4 vCPUs (AMD EPYC), summing to 5.3 min.", "Together these used 3.0 vCPU-hours.", "These runs were for 6 cuts of its faces together."]}}